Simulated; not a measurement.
{"formula": "RbLiThCl6", "space_group": "P-31c", "property": "orbital make-up of the electronic states", "method": {"name": "r²SCAN+rVV10, with Löwdin's projections of the states", "program": "our DFT code", "known_error": "In our tests on 61 crystals, our DFT code and VASP agreed within 0.05 eV on a centre and 1 point on a share nine times in ten, but another choice of orbitals often changes a share by 10 to 60% of itself, and typically moves a centre by 0.1 eV, or by 0.3 for an early metal's d and 0.7 for a metal's p."}, "notes": ["Our DFT code projects the states on free atoms' orbitals, made orthogonal by Löwdin's method, and our own script averages over energy, so counts and shares are approximate.", "A shell's centre is the mean energy of the middle 80% of its filled states, over all its element's atoms, and its marks are the means around their 10% and 90% points. Its count includes its share of the bonds, so a formally empty shell has one too.", "Energies are from the valence-band top, and states are counted down to −12 eV, or −17 for Rb 4p, Th 6d and Cl 3p. A shell may have gaps between its marks, so its centre is a mean and needn't be a level. Weight in a distant band can pull a mark far out, and the centre too.", "The shares of the highest filled and the lowest empty state are means over any states that are degenerate with them. Those within 0.3 eV can differ, since a flatter band nearby can outweigh that state.", "In reality the 5f states of Th are much changed by spin–orbit coupling and by correlation, which are left out, so their figures are only a rough guide.", "The rest of the states lies in shells that aren't named, such as most elements' outer s, or in no orbital, as between the atoms. Most metals' empty p shells aren't projected on, so their neighbours' counts and shares take in part of that weight.", "The d shell of Th is wide enough to take in part of the neighbours' states, so its weight in the filled states can be too high.", "The f shell of Th is empty in the free atom, so its count is mixed in from other states, and its weight in the filled states depends much on the projection.", "r²SCAN puts the empty f levels of Th too low, so their share of the lowest empty states can be too high.", "These states are calculated without spin–orbit coupling, which would split Rb 4p, Th 5f and Th 6d.", "The remaining notes are on the crystal's structure and ground state.", "The gap of a halide in r²SCAN+rVV10 is typically 25 to 35% too narrow, by our tests.", "With spin–orbit coupling a gap in r²SCAN+rVV10 is usually too narrow, so it needn't be nearer the real one than the gap without."], "values": {"filled_shells": {"Rb 4p": {"electrons_per_atom": 6.0, "centre_eV": -7.91, "lower_mark_eV": -7.9, "upper_mark_eV": -7.9}, "Th 6d": {"electrons_per_atom": 2.0, "centre_eV": null, "lower_mark_eV": null, "upper_mark_eV": -0.9}, "Th 5f": {"electrons_per_atom": 0.6, "centre_eV": -0.53, "lower_mark_eV": -1.2, "upper_mark_eV": -0.2}, "Cl 3p": {"electrons_per_atom": 5.5, "centre_eV": -0.82, "lower_mark_eV": -1.9, "upper_mark_eV": -0.1}}, "shares_within_0.3_eV_of_the_valence_band_top_percent": {"Cl 3p": 97, "Th 5f": 2, "the rest": 1}, "shares_within_0.3_eV_of_the_conduction_band_bottom_percent": {"Th 5f": 95, "Cl 3p": 2, "the rest": 2}, "shares_of_the_highest_filled_state_percent": {"Cl 3p": 97, "Th 5f": 1, "the rest": 1}, "shares_of_the_lowest_empty_state_percent": {"Th 5f": 98, "the rest": 2}}, "structure": {"cell": {"a": 6.815, "c": 14.181}, "sites": [["Rb", "2b", 0, 0, 0], ["Li", "2c", "1/3", "2/3", 0.25], ["Th", "2d", "2/3", "1/3", 0.25], ["Cl", "12i", 0.012, 0.3758, 0.1431]], "relaxed_in": "r²SCAN+rVV10", "starting_structure": "a calculated one from the Alexandria database"}, "ground_state": {"method": "r²SCAN+rVV10", "program": "our DFT code", "energy_above_hull_meV_per_atom": 57, "magnetic_order": "none"}, "notes_on_the_results": {"notes": ["Part of Th 6d lies far down, among the s bands, which pull its lower mark down to −13.1 eV, and can pull its centre too, which comes out at −3.37 eV, so neither is given as a value.", "The highest energy at which Rb 4p holds most of the states is −7.85 eV, and the next band begins 5.75 eV above that."]}, "run_times": {"this_property": ["Our DFT code, r²SCAN+rVV10 single point with density of states (18 atoms, 75 k-points, 400-point k-mesh for the density of states): 26 s on 16 vCPUs (AMD EPYC)."]}}